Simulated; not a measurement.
{"formula": "TiNb7", "space_group": "I4/mmm", "property": "electric field gradients and quadrupole couplings", "method": {"name": "r²SCAN", "program": "dft", "known_error": "In our tests on 74 crystals, 83 quadrupole couplings of various elements lay typically 10% from the measured ones, and within 25% four times in five, though small ones can be far off."}, "notes": ["The gradients are for atoms at rest. Vzz is the tensor's principal value of largest size. A coupling is the size of eQVzz/h, for the isotope's tabulated quadrupole moment Q (Stone, IAEA, INDC(NDS)-0833, 2021). A site's number counts its element's sites in the structure's order."], "caution": "Some of these results are doubtful; see the notes after them.", "values": {"sites": {"Ti": {"Vzz_1e21_V_per_m2": 0.17, "asymmetry": 0.0, "isotope": "49Ti", "quadrupole_coupling_size_MHz": 1.0, "highest_NQR_line_MHz": 0.214}, "Nb1": {"Vzz_1e21_V_per_m2": -0.22, "asymmetry": 0.0, "Vzz_axis": "along c", "isotope": "93Nb", "quadrupole_coupling_size_MHz": 1.72, "highest_NQR_line_MHz": 0.286}, "Nb2": {"Vzz_1e21_V_per_m2": -0.39, "asymmetry": 0.0, "Vzz_axis": "along c", "isotope": "93Nb", "quadrupole_coupling_size_MHz": 3.02, "highest_NQR_line_MHz": 0.503}, "Nb3": {"Vzz_1e21_V_per_m2": -0.77, "asymmetry": 0.8, "Vzz_axis": "at right angles to c", "isotope": "93Nb", "quadrupole_coupling_size_MHz": 5.92, "highest_NQR_line_MHz": 0.935}}}, "structure": {"cell": {"a": 4.671, "c": 13.131}, "sites": [["Ti", "2a", 0, 0, 0], ["Nb", "2b", 0, 0, 0.5], ["Nb", "4e", 0, 0, 0.2472], ["Nb", "8g", 0, 0.5, 0.1259]], "relaxed_in": "r²SCAN", "starting_structure": "a calculated one from the Alexandria database"}, "ground_state": {"method": "r²SCAN", "program": "dft", "energy_above_hull_meV_per_atom": 21, "magnetic_order": "none"}, "notes_on_the_results": {"notes": ["At Nb1, a coarser mesh of k-points changes the gradient by 17%.", "At Nb3, a coarser mesh of k-points changes the gradient by 10%.", "By Löwdin's projections, Nb1's d orbitals hold 4.40 electrons, and dxy + dx²−y² − (dxz + dyz)/2 − dz² is −0.01, with z along the axis of Vzz; Nb2's d orbitals hold 4.39 electrons, and dxy + dx²−y² − (dxz + dyz)/2 − dz² is +0.02, with z along the axis of Vzz; Nb3's d orbitals hold 4.38 electrons, and dxy + dx²−y² − (dxz + dyz)/2 − dz² is +0.03, with z along the axis of Vzz. These counts move charge from anions to cations, so they compare only between sites with like neighbours, and to about 0.03 electron. A positive imbalance makes Vzz more positive, but uneven p orbitals, which aren't counted, often outweigh it.", "At Ti, a coarser mesh of k-points may change the gradient by up to a quarter, or by 0.04 × 10²¹ V/m² where it is small."]}, "run_times": {"this_property": ["r²SCAN single point with electric field gradients (8 atoms, 3,087 k-points): 11 s on 16 vCPUs (AMD EPYC).", "r²SCAN single point with electric field gradients (8 atoms, 1,600 k-points): 23 s on 4 vCPUs (AMD EPYC).", "r²SCAN single point (8 atoms, 800 k-points): 17 s on 4 vCPUs (AMD EPYC).", "Together these used 5.6 vCPU-minutes."]}}